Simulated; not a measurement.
{"formula": "InHfRuO6", "space_group": "P4_2nm", "property": "effective masses", "method": {"name": "r²SCAN without spin–orbit coupling or phonons, as the bare bands' conductivity masses, averaged over each edge's carriers at 300 K", "program": "The DFT code and BoltzTraP2 26.3.1", "known_error": "We have no test on magnets or on bands as narrow as its holes', whose masses depend strongly on the functional, and whose real carriers often hop as small polarons."}, "notes": ["A carrier's mass is the harmonic mean over directions.", "The distance to the next band is the least at one k-point, among the states within 0.1 eV of the edge.", "Spin–orbit coupling on its heavy atoms can change the masses markedly.", "The moments are held in their order, which a real crystal may have lost at 300 K. Another order, even of nearly the same energy, can halve or double a heavy mass.", "The remaining notes are on the crystal's structure and ground state.", "The magnetic orders were compared without spin–orbit coupling, which is strong on Ru, and can change which is lowest.", "r²SCAN can choose the wrong magnetic order, or give one to a crystal that really has none."], "caution": "Some of these results are doubtful; see the notes after them.", "structure": {"cell": {"a": 4.781, "c": 9.498}, "sites": [["In", "2a", 0, 0, 0], ["Hf", "2a", 0, 0, 0.3314], ["Ru", "2a", 0, 0, 0.6657], ["O", "4c", 0.1851, 0.1851, 0.5073], ["O", "4c", 0.1933, 0.1933, 0.8178], ["O", "4c", 0.2111, 0.2111, 0.1726]], "relaxed_in": "r²SCAN", "starting_structure": "a calculated one from the Alexandria database"}, "values": {"electron_mass_mₑ": 1.6, "electron_masses_by_direction_mₑ": {"in the ab plane": 1.9, "along c": 1.3}, "electron_density_of_states_mass_mₑ": 1.5, "effective_density_of_conduction_states_at_300_K_per_cm3": 4.6e+19, "distance_to_the_next_conduction_band_of_its_spin_eV": 0.41, "hole_mass_mₑ": 3.6, "hole_masses_by_direction_mₑ": {"in the ab plane": 2.8, "along c": 9.4}, "hole_density_of_states_mass_mₑ": 7.9, "effective_density_of_valence_states_at_300_K_per_cm3": 5.5e+20, "distance_to_the_next_valence_band_of_its_spin_eV": 0.01}, "ground_state": {"method": "r²SCAN", "program": "dft", "energy_above_hull_meV_per_atom": 42, "magnetic_order": "antiferromagnetic"}, "notes_on_the_results": {"notes": ["The gap of these bands, 0.83 eV, is well under HSE06's, 2.11, so their edges may be other states than the real ones, or have other shapes.", "The magnetic cell is twice as large as the crystal's primitive cell. That folds the bands, so the next band can be the same one, brought from another wavevector.", "The remaining notes are on the crystal's structure and ground state.", "Without a U, the gap in r²SCAN of a compound with moments on an open d shell can be several times too narrow."]}, "run_times": {"this_property": ["r²SCAN single point with band energies, 6 runs (36 atoms, 100 k-points, spin-polarised): from 24 s (bands at 1 k-point) to 7.0 min (bands at 320 k-points) on 16 vCPUs (AMD EPYC), summing to 17 min.", "BoltzTraP2, band interpolation and Boltzmann transport (36 atoms, 14 bands, 191 irreducible k-points): 5 s on 4 vCPUs (AMD EPYC).", "Together these used 4.6 vCPU-hours."]}}